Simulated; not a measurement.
{"formula": "BaNiO3", "space_group": "P6_3/mmc", "property": "spin–orbit splittings at the band edges", "method": {"name": "r²SCAN with spin–orbit coupling", "program": "dft", "known_error": "In our tests on 11 semiconductors with no atom heavier than tellurium, r²SCAN's split-off energies were typically 5% under the measured ones (in Carrier and Wei, arXiv:cond-mat/0403409), while its gaps are usually too narrow, and its spin splittings have had only one test against measurement (Sakano et al., arXiv:1205.3005)."}, "notes": ["The bands, and so the gap, were made self-consistent with spin–orbit coupling, with no atom moved.", "The crystal has an inversion, which with time reversal keeps every level twofold, so no band's spins are split.", "Coordinates of k are in the reciprocal axes of the conventional cell.", "The remaining notes are on the crystal's structure and ground state.", "In a compound of low-spin Fe, Co or Ni without moments, the gap in r²SCAN+U can be too wide as well as too narrow."], "values": {"r²SCAN_gap_without_the_coupling_eV": 1.66, "r²SCAN_gap_with_the_coupling_eV": 1.64, "valence_top_at": "Γ", "conduction_bottom_at": "near k = (0.5, 0, 0.36)", "valence_spin_splitting_meV": 0, "valence_spin_splitting_coefficient_α_eV_Å": 0, "conduction_spin_splitting_meV": 0, "conduction_spin_splitting_coefficient_α_eV_Å": 0}, "structure": {"cell": {"a": 5.65, "c": 4.779}, "sites": [["Ba", "2c", "1/3", "2/3", 0.25], ["Ni", "2a", 0, 0, 0], ["O", "6h", 0.8531, 0.7062, 0.25]], "relaxed_in": "r²SCAN+U (U = 2.4 eV on Ni)", "starting_structure": "a calculated one from the Materials Project"}, "ground_state": {"method": "r²SCAN+U", "program": "dft", "energy_above_hull_meV_per_atom": 0, "magnetic_order": "none"}, "notes_on_the_results": {"notes": ["Without the coupling, the valence edge at Γ has three levels within 297 meV. With it, the second pair of levels there lies 41 meV lower than the first, and the third 318 meV lower. The closest fit to one threefold level has a split-off energy of 58 meV. That doesn't count as a value, since unrelated levels can fit an energy so far under their spread by chance.", "Without the coupling, the conduction edge isn't a threefold level that lies clear of the other bands, so it gets no split-off energy.", "The remaining notes are on the crystal's structure and ground state.", "The crystal's relaxation began in space group P6_3mc with 10 atoms in the primitive cell, and ended within 0.03 Å of the higher symmetry of space group P6_3/mmc."]}, "run_times": {"this_property": ["r²SCAN single point, 2 runs (10 atoms): 3 s (80 k-points) and 5 s (392 k-points) on 4 vCPUs (AMD EPYC).", "r²SCAN single point with band energies, 2 runs (10 atoms, 80 k-points): 4 s (bands at 12 k-points) and 9 s (bands at 69 k-points) on 4 vCPUs (AMD EPYC).", "r²SCAN+SOC single point with band energies (10 atoms, 80 k-points, with a search for the band edges): 29 s on 16 vCPUs (AMD EPYC).", "Together these used 9.1 vCPU-minutes."]}}